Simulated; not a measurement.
{"formula": "YbB4O7", "space_group": "Pmn2_1", "property": "refractive index and optical absorption", "method": {"name": "r²SCAN by independent particles, moved to HSE06's gap, without excitons, local fields, phonons or spin–orbit coupling", "program": "dft", "known_error": "We have no test on compounds of ytterbium, and in our tests on 54 other crystals with direct gaps over 1.2 eV, it missed the refractive index measured below the gap by 3% on average."}, "notes": ["The onsets share the error of HSE06's gap. In our tests on two compounds of divalent ytterbium, HSE06's gap without spin–orbit coupling was 0.3 and 0.85 eV narrower than the measured one.", "HSE06 puts ytterbium's filled 4f levels too high, so a gap that starts from them is too narrow, and far too narrow with the coupling.", "The remaining notes are on the crystal's structure and ground state.", "r²SCAN binds trivalent Yb too weakly, by about 0.6 eV for each Yb atom beyond its usual error, and divalent YbCl₂ by 0.4, in our tests against measurement.", "r²SCAN puts ytterbium's filled 4f states too high, so the real gap may be much wider than r²SCAN's.", "With spin–orbit coupling a gap in r²SCAN is usually too narrow, so it needn't be nearer the real one than the gap without."], "caution": "Some of these results are doubtful; see the notes after them.", "structure": {"cell": {"a": 10.601, "b": 4.377, "c": 4.199}, "sites": [["Yb", "2a", 0, 0.2024, 0], ["B", "4b", 0.1207, 0.6734, 0.4838], ["B", "4b", 0.2492, 0.822, 0.0067], ["O", "2a", 0, 0.782, 0.5935], ["O", "4b", 0.1339, 0.723, 0.1438], ["O", "4b", 0.1384, 0.353, 0.56], ["O", "4b", 0.2248, 0.8636, 0.6478]], "relaxed_in": "r²SCAN", "starting_structure": "a calculated one from the Alexandria database"}, "values": {"refractive_index_at_long_wavelengths": 1.73, "electronic_permittivity": 2.99, "refractive_index_at_589_nm": 1.74, "refractive_index_at_589_nm_by_polarisation": {"along a": 1.75, "along b": 1.74, "along c": 1.74}, "birefringence_at_long_wavelengths": 0.006, "birefringence_at_589_nm": 0.006, "abbe_number": 73, "onset_of_direct_absorption_at_1_per_μm_eV": 5.29, "onset_above_band_gap_eV": 0.35, "onset_of_direct_absorption_at_10_per_μm_eV": 5.75, "direct_absorption_at_589_nm_per_μm": 0, "efficiency_of_an_ideal_solar_cell_0.5_μm_thick_by_direct_absorption_percent": 0.0}, "ground_state": {"method": "r²SCAN", "program": "dft", "energy_above_hull_meV_per_atom": 0, "magnetic_order": "none"}, "notes_on_the_results": {"notes": ["The shift to HSE06's gap, of 2.66 eV, is probably set by d or f levels. It would then be false for the other transitions, and this spectrum far from the real one.", "Every transition is moved up by 2.66 eV, which makes the least direct gap 4.95 eV, as in HSE06. That is also its band gap, to within 0.02 eV.", "The transition across r²SCAN's least direct gap, at Γ, is weak: its Kane energy 2|p|²/m is 0.04 eV, as a mean over polarisations (0.03 along a, 0.05 along b and 0.04 along c). That is summed over the 10 transitions within about 0.03 eV of the lowest. No transition at that point up to 3.0 eV higher has a mean Kane energy of 1 eV.", "Direct absorption that is under 1 per μm, but can still matter in a thick piece, begins at the least direct gap of 4.95 eV.", "The polarisations' onsets lie close together: their spread, from where one reaches 1 per μm to where all do, is 0.01 eV.", "Up to 12 eV, the mean ε₂, smoothed by 0.1 eV, has peaks of 1.1 at 6.0 eV and 1.2 at 6.6 eV.", "The shift exceeds the gap that it corrects, so the strength of the absorption near the edge is uncertain. r²SCAN misplaces the f levels of Yb, so the transitions from or to them are unreliable.", "Spin–orbit coupling, which is left out, narrows the least direct gap by 0.66 eV, and may move the onsets by as much."]}, "run_times": {"this_property": ["HSE06 single point with band energies (24 atoms, 64 k-points, bands at 1 k-point): 61 s on 16 vCPUs (AMD EPYC).", "r²SCAN single point with independent-particle optics (24 atoms, 80 k-points, 40-point k-mesh for the optics, 141 bands, k·p interpolation between the k-points): 63 s on 4 vCPUs (Intel Xeon).", "r²SCAN single point with independent-particle optics (24 atoms, 80 k-points, 1 k-point for the optics, 41 empty bands): 45 s on 4 vCPUs (Intel Xeon).", "Together these used 23 vCPU-minutes."]}}